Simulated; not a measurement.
{"formula": "URe2", "space_group": "Cmcm", "property": "magnetic ordering temperature, exchange couplings and magnons", "method": {"name": "r²SCAN linear response, with a classical Monte Carlo", "program": "The DFT code and UppASD 6.0.2"}, "notes": ["These values belong to the calculated collinear order, which may well not be the real one, and another order would have others.", "The spins are turned slightly, with all the electrons free to relax, and the energy is mapped on E = −Σ J e·e over pairs of unit vectors, so a positive J favours parallel spins.", "The response is on a k-mesh of 500 points, with 132 empty bands and a smearing of 0.1 eV.", "The Curie–Weiss temperature is much rougher than an ordering temperature, and can have the wrong sign where couplings compete.", "An element's sites are numbered as they come in the structure.", "The remaining notes are on the crystal's structure and ground state.", "A partly filled 5f shell has several states in r²SCAN, and a calculation can end in one that is up to 0.1 eV per atom above the lowest, with another gap and another ranking of the magnetic orders. In our tests, r²SCAN's volumes for metals with moments on uranium ran from 4% too small to 7% too large.", "DFT can miss strong correlation in the 5f bands of uranium, so the real states at the Fermi level may be quite different.", "r²SCAN can give a metal moments that are too large, or that the real one lacks, and can choose the wrong order."], "caution": "The crystal's structure or ground state is in some doubt; see the notes after the results.", "structure": {"cell": {"a": 5.885, "b": 8.639, "c": 8.589}, "sites": [["U", "8f", 0, 0.334, 0.0682], ["Re", "4a", 0, 0, 0], ["Re", "4c", 0, 0.8225, 0.25], ["Re", "8g", 0.2527, 0.0807, 0.25]], "relaxed_in": "r²SCAN", "starting_structure": "a measured one from the Crystallography Open Database"}, "values": {"curie_temperature_K": null}, "ground_state": {"method": "r²SCAN", "program": "dft", "energy_above_hull_meV_per_atom": 0, "magnetic_order": "ferromagnetic"}, "notes_on_the_results": {"notes": ["Because of the f moments of U, none of the figures below is given as a value.", "In this calculation it is a metal. Its spins are U 1.64 μB, with what they induce around them. The moments on Re1 (0.11 μB) and Re3 (0.18 μB) count as induced, and not as spins. Spin–orbit coupling is left out, and the functional describes the f moments of U badly, so what follows may be far from the truth.", "The chief couplings in meV, each with the first atom's number of such neighbours: U–U +17.4 (1 at 3.10 Å), +14.2 (1 at 3.12 Å), +16.1 (2 at 3.48 Å), +2.9 (4 at 5.23 Å), +3.3 (4 at 5.40 Å), −7.9 (1 at 5.89 Å), −0.8 (2 at 5.89 Å).", "All of one atom's couplings add up to: U +89.7 meV. The model fades them out between 7 and 14 Å, and each sum is of the faded ones, though the chief couplings are given whole.", "In the model this order is stable against every small turn, so no spiral, canting or other order lies lower.", "In a classical Monte Carlo (UppASD) it orders at 258 K, against 347 K in mean field. The Curie–Weiss temperature is +347 K.", "Magnons, by UppASD's linear spin-wave theory without anisotropy: their band is 174 meV wide, and the stiffness D of ħω = Dq² is 311 meV Å², the geometric mean of three principal values that run from 260 to 360. That is an exchange stiffness A of 3.7 pJ/m. The higher magnons would be broadened by the electrons' spin flips.", "The remaining notes are on the crystal's structure and ground state.", "The ground state's moments on uranium are the spins alone, without the orbital moments that spin–orbit coupling brings. The real moments on uranium, and their order, may be quite different, and in many such metals they vanish."]}, "run_times": {"this_property": ["r²SCAN single point (12 atoms, 96 k-points, spin-polarised, light settings): 21 s on 4 vCPUs (AMD EPYC).", "r²SCAN single point with exchange couplings (12 atoms, 500 k-points, spin-polarised): 56 min on 16 vCPUs (AMD EPYC).", "UppASD, classical Heisenberg Monte Carlo temperature scan with the model's ground state and spin waves (4 spins and 422 couplings per cell, supercells of some thousands of spins): 28 s on 16 vCPUs (AMD EPYC).", "Together these used 15 vCPU-hours."]}}